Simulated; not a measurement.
{"formula": "Y3NS2", "space_group": "Immm", "property": "plasma frequency and Fermi velocity", "method": {"name": "r²SCAN", "program": "The DFT code and BoltzTraP2 26.3.1", "known_error": "In our tests on 28 metals, its plasma frequencies missed the measured ones by 13% in the median and were mostly too high, most of all in the magnets Fe and FeSn, at 1.7 and 2.6 times the measured."}, "notes": ["BoltzTraP2 interpolated the bands from 766 irreducible k-points. The sums over the Fermi surface are at 300 K, without spin–orbit coupling. The plasma frequency is Drude's, unscreened. All electrons are taken to have one mean free path λ, which isn't calculated. Correlations that make electrons heavier are left out."], "structure": {"cell": {"a": 3.658, "b": 5.365, "c": 11.578}, "sites": [["Y", "2a", 0, 0, 0], ["Y", "4i", 0, 0, 0.3604], ["N", "2d", 0.5, 0, 0.5], ["S", "4j", 0.5, 0, 0.1751]], "relaxed_in": "r²SCAN", "starting_structure": "a calculated one from the Alexandria database"}, "values": {"plasma_frequency_eV": 5.02, "rms_fermi_velocity_1e5_m_per_s": 7.31, "resistivity_times_mean_free_path_1e-16_ohm_m2": 14.8, "lowest_plasma_frequency_eV": 3.96, "highest_plasma_frequency_eV": 5.82, "resistivity_times_mean_free_path_along_best_axis_1e-16_ohm_m2": 12.0, "resistivity_times_mean_free_path_along_worst_axis_1e-16_ohm_m2": 21.0}, "ground_state": {"method": "r²SCAN", "program": "dft", "energy_above_hull_meV_per_atom": 67, "magnetic_order": "none"}, "notes_on_the_results": {"notes": ["The plasma frequency is 5.82 eV along b, 5.11 along a and 3.96 along c, with a root mean square of 5.02. On their own k-mesh, these sums have 0.34 states per eV and atom at the Fermi level.", "The resistivity times λ is 12.0 × 10⁻¹⁶ Ω m² along b, 13.9 along a and 21.0 along c, with a harmonic mean of 14.8."]}, "run_times": {"this_property": ["r²SCAN single point with band energies (6 atoms, 432 k-points, bands at 112 k-points): 17 s on 4 vCPUs (Intel Xeon).", "r²SCAN single point with band energies, 4 runs (6 atoms, 432 k-points): from 7 s to 12 s (both of those: bands at 320 k-points) on 16 vCPUs, summing to 36 s.", "BoltzTraP2, band interpolation and Boltzmann transport, 3 runs (6 atoms, 3 bands): from 8 s (112 irreducible k-points) to 11 s (766 irreducible k-points) on 4 vCPUs (AMD EPYC), summing to 29 s.", "Together these used 13 vCPU-minutes."]}}